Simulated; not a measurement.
{"formula": "Mg4InGa", "space_group": "P4/mmm", "property": "electric field gradients and quadrupole couplings", "method": {"name": "r²SCAN", "program": "dft", "known_error": "In our tests on 74 crystals, 83 quadrupole couplings of various elements lay typically 10% from the measured ones, and within 25% four times in five, though small ones can be far off."}, "notes": ["The gradients are for atoms at rest. Vzz is the tensor's principal value of largest size. A coupling is the size of eQVzz/h, for the isotope's tabulated quadrupole moment Q (Stone, IAEA, INDC(NDS)-0833, 2021).", "Spin–orbit coupling is left out, which can move the gradients at and beside In. In our tests it moved some heavy elements' by next to nothing, and Bi's in Bi₂Se₃ by over half."], "caution": "Some of these results are doubtful; see the notes after them.", "structure": {"cell": {"a": 4.62, "c": 6.791}, "sites": [["Mg", "4i", 0, 0.5, 0.269], ["In", "1a", 0, 0, 0], ["Ga", "1d", 0.5, 0.5, 0.5]], "relaxed_in": "r²SCAN", "starting_structure": "a calculated one from the Alexandria database"}, "values": {"sites": {"Mg": {"Vzz_1e21_V_per_m2": 0.41, "asymmetry": 0.99, "isotope": "25Mg", "quadrupole_coupling_size_MHz": 1.97, "highest_NQR_line_MHz": 0.523}, "In": {"Vzz_1e21_V_per_m2": -7.65, "asymmetry": 0.0, "isotope": "115In", "quadrupole_coupling_size_MHz": 143, "highest_NQR_line_MHz": 23.8}, "Ga": {"Vzz_1e21_V_per_m2": 2.23, "asymmetry": 0.0, "Vzz_axis": "along c", "isotope": "69Ga", "quadrupole_coupling_size_MHz": 9.24, "highest_NQR_line_MHz": 4.62}}}, "ground_state": {"method": "r²SCAN", "program": "dft", "energy_above_hull_meV_per_atom": 61, "magnetic_order": "none"}, "notes_on_the_results": {"notes": ["At Ga, a coarser mesh of k-points changes the gradient by 8%.", "By Löwdin's projections, Ga's p orbital along the axis of Vzz holds 1.27 electrons, and the two across it 1.33 each on average. These counts move charge from anions to cations, so they compare only between sites with like neighbours, and to about 0.03 electron. In our tests an imbalance of under 0.2 electron followed the gradient poorly.", "At Mg and In, a coarser mesh of k-points may change the gradient by up to a quarter, or by 0.04 × 10²¹ V/m² where it is small.", "Where the asymmetry is near 1, Vzz's sign and axis say little."]}, "run_times": {"this_property": ["r²SCAN single point with electric field gradients (6 atoms, 2,592 k-points): 4 s on 16 vCPUs (AMD EPYC).", "r²SCAN single point with electric field gradients (6 atoms, 1,280 k-points): 25 s on 4 vCPUs (Intel Xeon).", "r²SCAN single point (6 atoms, 640 k-points): 18 s on 4 vCPUs (Intel Xeon).", "Together these used 3.9 vCPU-minutes."]}}